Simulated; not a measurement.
{"formula": "Sc2AuZn3", "space_group": "Fmmm", "property": "relaxed structure and formation energy", "method": {"name": "r²SCAN", "program": "our DFT code", "known_error": "On alloys and other crystals with few anions or none in our tests, it missed measured formation enthalpies by 0.05 eV per atom and volumes by 1.5% on average. Its competing phases and elements may have used any of our builds. Put on one zero, their energies agreed within 0.13 meV per atom in nine of ten, but about one magnetic run in fifty ended in another state."}, "notes": ["A learned potential took the relaxation's first steps, and DFT finished it. No distortion of lower symmetry was looked for, except any that an order of spins or orbitals brings, so the crystal may be unstable against one.", "The values with spin–orbit coupling rest on a further run, with no atom moved. All the others leave it out. In our tests on six compounds, our DFT code and VASP differed by 0.01 eV per atom on average in the coupling's effect on the formation energy.", "The hull is built from a list of measured and predicted phases of these elements, in the same method. Most of those were relaxed by a learned potential and then loosely by DFT, which in a few left the potential's cell as it was.", "In our tests the cohesive energies of 22 transition metals missed by 0.4 eV per atom on average, and a compound carries its elements' errors in proportion.", "The states at the Fermi level are averaged over about 0.1 eV.", "A label such as Sc1 counts that element's sites, in the structure's order.", "The formation energy is relative to hcp Sc (ferromagnetic in r²SCAN, unlike the real metal; the moments lower that metal by about 40 meV per Sc atom), fcc Au and hcp Zn.", "Our list of phases has no other structure of this formula, so none was compared."], "values": {"formation_energy_eV_per_atom": -0.537, "energy_above_hull_meV_per_atom": 1, "cohesive_energy_eV_per_atom": 3.19, "band_gap_eV": 0.0, "states_at_fermi_level_per_eV_per_atom": 0.46, "unenhanced_sommerfeld_coefficient_mJ_per_K2_per_mol_of_atoms": 1.08, "density_g_per_cm3": 7.67, "volume_Å3_per_atom": 17.44, "magnetic_order": "none", "formation_energy_with_spin_orbit_eV_per_atom": -0.552, "band_gap_with_spin_orbit_eV": 0.0, "states_at_fermi_level_with_spin_orbit_per_eV_per_atom": 0.46, "dimensions_of_bonding": 3, "is_polar": false, "nearest_neighbours_Å": {"Zn–Zn": 2.47, "Au–Zn": 2.58, "Sc–Zn": 2.94, "Sc–Au": 2.97}, "neighbours": {"Sc1": "4 Au at 2.98 Å, 8 Zn at 3.00 Å and 2 Sc at 3.15 Å", "Sc2": "10 Zn (6 at 2.94 and 4 at 2.99 Å), 2 Au at 2.97 Å and 2 Sc at 3.11 and 3.19 Å", "Au": "5 Zn (3 at 2.58 and 2 at 3.15 Å) and 6 Sc (2 at 2.97 and 4 at 2.98 Å)", "Zn1": "2 Zn at 2.48 Å, 3 Au (1 at 2.58 and 2 at 3.15 Å) and 6 Sc (2 at 2.94 and 4 at 3.00 Å)", "Zn2": "4 Zn (1 at 2.47, 1 at 2.48 and 2 at 3.15 Å), 1 Au at 2.58 Å and 6 Sc (2 at 2.94, 2 at 2.99 and 2 at 3.00 Å)"}, "lowest_mixture_of_other_formulas": [{"formula": "ScZn2", "space_group": "P6/mmm", "share_of_atoms": 0.5, "formation_energy_eV_per_atom": -0.407, "structure_is_by_analogy": true}, {"formula": "ScAuZn", "space_group": "P-62m", "share_of_atoms": 0.5, "formation_energy_eV_per_atom": -0.669, "structure_is_from": "OQMD"}], "energy_above_that_mixture_meV_per_atom": 1}, "structure": {"cell": {"a": 6.296, "b": 8.762, "c": 15.172}, "sites": [["Sc", "8f", 0.25, 0.25, 0.25], ["Sc", "8g", 0.247, 0, 0], ["Au", "8i", 0, 0, 0.1665], ["Zn", "8i", 0, 0, 0.3367], ["Zn", "16m", 0, 0.245, 0.4186]], "relaxed_in": "r²SCAN", "before_relaxation": {"source": "a calculated one from the Alexandria database", "space_group": "Fmmm", "cell": {"a": 6.309, "b": 8.846, "c": 15.375}, "sites": [["Sc", "8f", 0.25, 0.25, 0.25], ["Sc", "8g", 0.2473, 0, 0], ["Au", "8i", 0, 0, 0.1669], ["Zn", "8i", 0, 0, 0.3368], ["Zn", "16m", 0, 0.2452, 0.4185]]}}, "notes_on_the_results": {"notes": ["No lower state came from starting with parallel or opposed spins."]}, "run_times": {"relaxation_and_ground_state": ["The learned potential PET-MAD, first guess at the structure, which DFT may not use (12 atoms): 12 s on 4 vCPUs (AMD EPYC).", "Our DFT code, r²SCAN single point, 8 runs (12 atoms): from 11 s (189 k-points, light settings) to 27 s (189 k-points, spin-polarised, light settings) on 4 vCPUs (AMD EPYC), summing to 2.6 min.", "Our DFT code, r²SCAN single point, 5 runs: from 9 s (12 atoms, 504 k-points) to 29 s (24 atoms, 96 k-points, spin-polarised, light settings) on 16 vCPUs (AMD EPYC), summing to 99 s.", "Our DFT code, r²SCAN relaxation, 2 runs (12 atoms): 10 s (189 k-points, 4 steps) and 18 s (504 k-points, 5 steps) on 16 vCPUs (AMD EPYC).", "Our DFT code, r²SCAN single point with band energies (12 atoms, 240 k-points, bands at 195 k-points): 12 s on 16 vCPUs (AMD EPYC).", "Our DFT code, r²SCAN single point with density of states (12 atoms, 96 k-points, 768-point k-mesh for the density of states): 17 s on 16 vCPUs (Intel Xeon).", "Our DFT code, r²SCAN+SOC single point with density of states (12 atoms, 96 k-points, 768-point k-mesh for the density of states): 32 s on 16 vCPUs (AMD EPYC).", "Together these used 61 vCPU-minutes."]}}